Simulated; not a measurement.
{"formula": "AgTcCl6", "space_group": "C2/m", "property": "relaxed structure and formation energy", "method": {"name": "r²SCAN+rVV10", "program": "dft", "known_error": "On layered crystals in our tests, it missed measured formation enthalpies by 0.08 eV per atom and volumes by 1.9% on average. Its competing phases and elements may have used any of our builds. Put on one zero, their energies agreed within 0.13 meV per atom in nine of ten, but about one magnetic run in fifty ended in another state."}, "notes": ["The hull is built from a list of measured and predicted phases of these elements, in the same method. Most of those were relaxed by a learned potential and then loosely by DFT, which in a few left the potential's cell as it was.", "In our tests the cohesive energies of 22 transition metals missed by 0.4 eV per atom on average, and a compound carries its elements' errors in proportion.", "The density takes Tc's mass number as 98.", "The states at the Fermi level are averaged over about 0.1 eV.", "A label such as Cl1 counts that element's sites, in the structure's order.", "The formation energy is relative to fcc Ag, hcp Tc and Cl₂ molecules.", "Technetium has no stable isotope, so this crystal is radioactive.", "Without a U, r²SCAN+rVV10 can turn an insulating oxide or halide with moments into a metal.", "r²SCAN+rVV10 can give a metal moments that are too large, or that the real one lacks, and can choose the wrong order."], "values": {"formation_energy_eV_per_atom": -0.85, "energy_above_hull_meV_per_atom": 26, "cohesive_energy_eV_per_atom": 3.06, "band_gap_eV": 0.0, "states_at_fermi_level_per_eV_per_atom": 0.3, "unenhanced_sommerfeld_coefficient_mJ_per_K2_per_mol_of_atoms": 0.71, "density_g_per_cm3": 3.64, "volume_Å3_per_atom": 23.84, "magnetic_order": "antiferromagnetic", "kind_of_order_is_decided_in_this_method": true, "net_moment_μB_per_formula_unit": 0.0, "dimensions_of_bonding": 2, "is_polar": false, "nearest_neighbours_Å": {"Tc–Cl": 2.32, "Ag–Cl": 2.49}, "neighbours": {"Ag": "6 Cl (4 at 2.49 and 2 at 2.90 Å) [AgCl₆ octahedron, uneven bonds, angles 85 to 95°]", "Tc": "6 Cl (2 at 2.32 and 4 at 2.38 Å) [TcCl₆ octahedron]", "Cl1": "1 Tc at 2.32 Å and 1 Ag at 2.90 Å (Tc–Cl–Ag 180°)", "Cl2": "1 Tc at 2.38 Å and 1 Ag at 2.49 Å (Tc–Cl–Ag 93°)"}, "shortest_distances_of_other_pairs_Å": {"Ag–Tc": 3.52}, "lowest_mixture_of_other_formulas": [{"formula": "TcCl4", "space_group": "Pbca", "share_of_atoms": 0.625, "formation_energy_eV_per_atom": -1.039, "structure_is_from": "the Materials Project"}, {"formula": "Ag3Cl5", "space_group": "C2/m", "share_of_atoms": 0.333, "formation_energy_eV_per_atom": -0.621, "structure_is_by_analogy": true}, {"formula": "Cl2", "space_group": "Cmce", "share_of_atoms": 0.042, "formation_energy_eV_per_atom": -0.207, "structure_is_from": "the Materials Project"}], "energy_above_that_mixture_meV_per_atom": 15}, "structure": {"cell": {"a": 6.323, "b": 10.384, "c": 6.259, "beta": 111.86}, "sites": [["Ag", "2a", 0, 0, 0], ["Tc", "2d", 0, 0.5, 0.5], ["Cl", "4i", 0.2765, 0, 0.7208], ["Cl", "8j", 0.2361, 0.3381, 0.741]], "relaxed_in": "r²SCAN+rVV10", "before_relaxation": {"source": "a calculated one from the Alexandria database", "space_group": "C2/m", "cell": {"a": 6.585, "b": 11.709, "c": 6.515, "beta": 113.26}, "sites": [["Ag", "2a", 0, 0, 0], ["Tc", "2d", 0, 0.5, 0.5], ["Cl", "4i", 0.2858, 0, 0.7087], ["Cl", "8j", 0.2295, 0.3556, 0.7359]]}}, "notes_on_the_results": {"notes": ["DFT reaches this structure both by itself and after a learned potential has taken the relaxation's first steps. No distortion of lower symmetry was looked for, except any that an order of spins or orbitals brings, so the crystal may be unstable against one.", "Through its 6 Cl, Ag shares edges with 2 Tc, and corners with 2 Tc. Through its 6 Cl, Tc shares edges with 2 Ag, and corners with 2 Ag.", "The strongest bonds, judged by their lengths, form layers, and the shortest contact between those is Cl–Cl at 3.53 Å.", "The crystal lies 26 meV per atom above another structure of this formula, one from our own calculations in space group Pc. That structure has a formation energy of −0.876 eV per atom and 23.9 Å³ per atom, and is listed with 16 atoms in its primitive cell. On its own mesh of k-points, that structure's gap is 0.5 eV in r²SCAN+rVV10 (a full calculation may find another magnetic order, and a gap that differs by about 1 eV)."]}, "run_times": {"relaxation_and_ground_state": ["The learned potential PET-MAD, first guess at the structure, which DFT may not use (8 atoms): 17 s on 4 vCPUs (AMD EPYC).", "r²SCAN+rVV10 single point, 12 runs (8 atoms): from 7 s (100 k-points, light settings) to 18 s (45 k-points, spin-polarised) on 4 vCPUs (Intel Xeon), summing to 2.6 min.", "r²SCAN+rVV10 single point, 11 runs (spin-polarised, light settings): from 7 s (16 atoms, 48 k-points) to 16 s (16 atoms, 50 k-points) on 16 vCPUs (Intel Xeon), summing to 2.1 min.", "r²SCAN+rVV10 relaxation, 8 runs (spin-polarised): from 8 s (8 atoms, 84 k-points, 2 steps) to 76 s (16 atoms, 108 k-points, 6 steps) on 16 vCPUs (Intel Xeon), summing to 5.8 min.", "r²SCAN+rVV10 single point with band energies (16 atoms, 256 k-points, bands at 210 k-points, spin-polarised): 43 s on 16 vCPUs (Intel Xeon).", "Together these used 2.5 vCPU-hours."]}}